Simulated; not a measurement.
{"formula": "UPuRuPd", "space_group": "F-43m", "property": "Bader charges", "method": {"name": "r²SCAN, with Bader's analysis of the density", "program": "our DFT code", "known_error": "In our tests on over 100 crystals, our DFT code's and VASP's mean charges of an element differed by 0.01 e in the median, and by about 0.3 e at most, in perchlorates, where our DFT code's match a calculation with all the electrons."}, "notes": ["A Bader charge is not an oxidation state: in a salt it's usually smaller, and in an alloy it also counts how the atoms share the space.", "Our own script averages the atoms' charges, and gives any maximum of the density on a bond between two like atoms of a non-metal or metalloid to those atoms.", "Electrons between the atoms, as in an electride, count as an atom's unless the density has a maximum there.", "The values leave out spin–orbit coupling.", "The remaining notes are on the crystal's structure and ground state.", "A partly filled 5f shell has several states in r²SCAN, and a calculation can end in one that is up to 0.1 eV per atom above the lowest, with another gap and another ranking of the magnetic orders. In our tests, r²SCAN's volumes for metals with moments on plutonium ran from 6% too small to 10% too large.", "The ground state's moments on plutonium are the spins alone, without the orbital moments that spin–orbit coupling brings. The real moments on plutonium, and their order, may be quite different, and in many such metals they vanish.", "r²SCAN can give a metal moments that are too large, or that the real one lacks, and can choose the wrong order."], "caution": "The crystal's structure or ground state is in some doubt; see the notes after the results.", "structure": {"cell": {"a": 6.523}, "sites": [["U", "4a", 0, 0, 0], ["Pu", "4c", 0.25, 0.25, 0.25], ["Ru", "4d", 0.75, 0.75, 0.75], ["Pd", "4b", 0.5, 0.5, 0.5]], "relaxed_in": "r²SCAN", "starting_structure": "a calculated one from the Open Quantum Materials Database"}, "values": {"mean_charges_e": {"U": 0.78, "Pu": 0.62, "Ru": -0.69, "Pd": -0.71}, "mean_basin_volumes_Å3": {"U": 18.4, "Pu": 17.6, "Ru": 17.1, "Pd": 16.4}}, "ground_state": {"method": "r²SCAN", "program": "our DFT code", "energy_above_hull_meV_per_atom": 97, "magnetic_order": "antiferromagnetic"}, "notes_on_the_results": {"notes": ["The remaining notes are on the crystal's structure and ground state.", "DFT can miss strong correlation in the 5f bands of uranium and plutonium, so the real states at the Fermi level may be quite different.", "Spin–orbit coupling takes the ground state's density of states at the Fermi level from 0.48 to 0.57 per eV per atom."]}, "run_times": {"this_property": ["Our DFT code, r²SCAN single point with Bader charges (8 atoms, 640 k-points, spin-polarised): 2.4 min on 4 vCPUs (Intel Xeon)."]}}